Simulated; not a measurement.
{"formula": "HfN", "space_group": "Fm-3m", "property": "the elastic constants, and the bulk, shear and Young's moduli", "method": {"name": "small strains, starting from the crystal as relaxed in vdW-DF3-opt2", "program": "VASP 6.6.1", "run_in": "vdW-DF3-opt2", "as_run": ["VASP strained the relaxed crystal, in vdW-DF3-opt2."], "in_general": "The cell is strained slightly along each independent direction, its atoms are relaxed, and the elastic constants are read from the stresses, in the ground state's own method and magnetic order. The moduli are Hill's means for a dense polycrystal at 0 K. They say how a perfect crystal gives at first, and nothing of when it yields or breaks. Our DFT code, VASP or ABINIT gives the forces and stresses, and our own scripts fit the constants to them. Outside our DFT code they also relax the atoms, and they correct VASP's stress for its cutoff."}, "notes": ["VASP strained the relaxed crystal, in vdW-DF3-opt2."], "values": {"bulk_modulus_in_GPa": 285, "shear_modulus_in_GPa": 160, "Young's_modulus_in_GPa": 405}, "structure": {"cell": {"a": 4.522}, "sites": [["Hf", "4a", 0, 0, 0], ["N", "4b", 0.5, 0.5, 0.5]], "relaxed_in": "vdW-DF3-opt2", "starting_structure": "a measured one from the Crystallography Open Database"}, "notes_on_the_results": {"notes": ["Elastic constants in GPa (atoms relaxed under strains of about 2%): C₁₁ = 628, C₁₂ = 114, C₄₄ = 116.", "A polycrystal, by Hill's mean: bulk modulus 285 GPa, shear modulus 160 GPa, Young's modulus 405 GPa, Poisson's ratio 0.26."]}, "run_times": {"this_calculation": ["The learned potential PET-OMat, finite-difference Hessian to precondition DFT's relaxation, 2 runs (2 atoms): 1 s each on 4 vCPUs (AMD EPYC).", "VASP, vdW-DF3-opt2 relaxation in a fixed cell for the elastic constants, 2 runs (2 atoms, 26×26×26 k-mesh, 1 step): 64 to 90 s each on 16 vCPUs (AMD EPYC).", "Together these used 41 vCPU-minutes."]}}